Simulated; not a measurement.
{"material": "amorphous Sn₅Se₉₅", "nominal_atomic_percent": {"Se": 95.0, "Sn": 5.0}, "how_its_cells_were_made": "A learned potential (a NEP) cooled 6 melts of about 100 atoms (starting temperature 1200 K) at 0.7 K/ps, under 0.3 GPa, and another, PET-MAD, annealed them. VASP, in r²SCAN+rVV10 without spin, then relaxed each glass's atoms and volume at 0 K. The melts were cooled under a load, which was chosen to bring six trial glasses near their measured densities. So fast a quench leaves more disorder than a real glass has, and the composition may really crystallise or unmix.", "cells": 6, "density": {"method": "The volume that VASP's r²SCAN+rVV10 gave after the learned potential's quench.", "known_error": "It was about 4% under the measured density in 32 chalcogenide glasses and films.", "g_per_cm3": 4.28}, "thermal_conductivity": {"method": "Calculated by the harmonic theory of Allen and Feldman, in r²SCAN+rVV10 without spin, by our plane-wave PAW DFT code. That relaxed each cell's atoms again at its volume, to 0.003 eV/Å, and found its force constants by perturbation theory, at 300 eV and Γ. They were interpolated to 4×4×4 wavevectors, with the long-ranged forces of the Born charges. Those forces are left out in cell 3, where the filled and empty levels at that k-point, which may be a defect's, lie within 0.5 eV, and the levels there are smeared by 0.05 eV. A mode's diffusivity sums its couplings to the others by the heat flux, and we gave that sum's delta function a Gaussian's standard deviation of 0.33 to 0.34 meV, which is four spacings of the lower half of the modes. The modes have Bose–Einstein statistics, and the structure is frozen at every temperature. Anharmonicity, the long free paths of sound waves, any electrons' heat and a film's interfaces are left out.", "known_error": "It usually reads low, and it failed its check on changes. For about 35 chalcogenide glasses and films at room temperature, it gave a median of about 0.75 of the measured value, and 0.6 to 1.15 for eight in ten. Most bulk selenides read about 0.7, as did Ge₂Sb₂Te₅, the best-measured film, while one laboratory's films and two Te-rich glasses mostly read high. It followed the changes among bulk Ge–Ga–Se glasses, but among like tellurides it did worse than assuming none. Other temperatures are unchecked, and many such glasses soften or crystallise below 600 K.", "numerical_tests": "In tests on about ten chalcogenide cells, another k-point moved the value at 300 K by up to 4%, and the recommended 500 eV by about 1% at most. Leaving out the Born charges' forces lowered it by 2 to 6%. VASP's force constants, with our own sum, gave 7% more in one cell. Twice the atoms moved GeSe₂'s by −1 ± 3%.", "cautions": ["Some of these results are doubtful; see the notes after them."], "at_300_k_w_per_m_k": 0.129, "its_standard_error_over_the_cells": 0.004, "by_cell_at_300_k_w_per_m_k": {"1": 0.136, "2": 0.125, "3": 0.132, "4": 0.139, "5": 0.128, "6": 0.115}, "thermal_diffusivity_at_300_k_mm2_per_s": 0.102, "by_temperature_w_per_m_k": {"100 K": 0.12, "150 K": 0.125, "200 K": 0.128, "250 K": 0.129, "300 K": 0.129, "400 K": 0.13, "500 K": 0.13, "600 K": 0.13}, "notes_on_the_results": {"cautions": ["In cell 2, some interpolated modes away from Γ are imaginary, and are left out."]}}, "minimum_thermal_conductivity": {"method": "Cahill and Pohl's formula, for comparison, with the speeds of sound from Voigt's averages of VASP's r²SCAN+rVV10 elastic constants. For those a learned potential proposed how the ions follow a strain.", "known_error": "It reads high. For about 35 chalcogenides, the value at 300 K was a median 1.3 times the measured one, and 1.1 to 2.1 for eight in ten. Such cells' Young's moduli average about 14% under the measured ones, so the speeds are probably a little low.", "longitudinal_and_transverse_speeds_km_per_s": [2.01, 1.05], "at_300_k_w_per_m_k": 0.23, "at_high_temperature_w_per_m_k": 0.23}, "thermodynamics": {"method": "Our harmonic sums over the same r²SCAN+rVV10 modes of our DFT code, at constant volume.", "known_error": "They weren't checked against measurements. They leave out anharmonicity, expansion, the glass transition and the configurational entropy.", "heat_capacity_j_per_g_k": {"100 K": 0.226, "150 K": 0.262, "200 K": 0.28, "250 K": 0.289, "300 K": 0.295, "400 K": 0.3, "500 K": 0.303, "600 K": 0.304}, "vibrational_entropy_at_300_k_j_per_k_and_mole_of_atoms": 44.9, "zero_point_energy_mev_per_atom": 23.9}, "vibrations": {"method": "Our sums over the same harmonic r²SCAN+rVV10 modes and Allen–Feldman diffusivities of our DFT code, with the cells pooled. A participation ratio is 1 where all atoms share a mode's energy equally.", "known_error": "They weren't checked against measurements. In four cells of various glasses, VASP's wavenumbers agreed within about 5 cm⁻¹ (root mean square). So small a cell describes the lowest band poorly, and overstates a localised mode's participation ratio.", "columns": ["per cent of the modes", "their mean diffusivity in mm²/s", "per cent of the conductivity at 300 K", "their mean participation ratio at Γ", "per cent of the infrared intensity at Γ, by the Born charges of cells 1, 2, 4, 5 and 6"], "by_wavenumber_per_cm": {"0 to 20": [4.2, 0.364, 15.4, 0.48, 1.1], "20 to 40": [11.9, 0.241, 29.2, 0.52, 2.3], "40 to 60": [13.2, 0.17, 22.7, 0.49, 4.0], "60 to 80": [10.8, 0.115, 12.5, 0.43, 5.4], "80 to 100": [9.4, 0.085, 8.0, 0.38, 7.2], "100 to 120": [8.1, 0.059, 4.8, 0.29, 7.1], "120 to 140": [6.7, 0.031, 2.1, 0.17, 6.2], "140 to 160": [1.3, 0.008, 0.1, 0.07, 1.4], "160 to 180": [1.5, 0.008, 0.1, 0.06, 4.6], "180 to 200": [1.6, 0.005, 0.1, 0.05, 5.0], "200 to 220": [5.5, 0.02, 1.0, 0.13, 17.1], "220 to 240": [7.6, 0.025, 1.8, 0.16, 17.5], "240 to 260": [9.6, 0.017, 1.5, 0.15, 10.8], "260 to 280": [7.7, 0.01, 0.7, 0.09, 6.2], "280 to 300": [0.8, 0.003, 0.0, 0.03, 3.4], "320 to 340": [0.1, 0.001, 0.0, 0.02, 0.8]}}, "dielectric_response": {"method": "Perturbation theory in r²SCAN+rVV10 by our DFT code, on one shifted k-point, with the ions' part from the harmonic modes at Γ. One soft mode can dominate that part in a cell, so these are medians over cells 1, 2, 4, 5 and 6.", "known_error": "These weren't checked against measurements, and defect levels in a quenched cell's gap can inflate them. In 99 chalcogenide cells the electronic constant was a median 6% above that of a method in VASP, and the static one 9%. In cells 1, 4 and 6, the program warned that the k-points may be too few for this response.", "electronic_dielectric_constant": 7.84, "static_dielectric_constant": 10.7, "mean_born_charges_e": {"Se": -0.15, "Sn": 2.91}}, "run_times": ["r²SCAN+rVV10 relaxation, perturbation theory with a field and Allen–Feldman sums in our DFT code, 5 runs (100 atoms): 1,109 to 1,310 s each on 16 vCPUs (AMD EPYC).", "r²SCAN+rVV10 relaxation, perturbation theory and Allen–Feldman sums in our DFT code (100 atoms): 1,044 s on 16 vCPUs (AMD EPYC)."]}